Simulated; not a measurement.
{"formula": "NbRh5In4", "space_group": "P4/mmm", "property": "orbital make-up of the electronic states", "method": {"name": "r²SCAN, with Löwdin's projections of the states", "program": "our DFT code", "known_error": "In our tests on 61 crystals, our DFT code and VASP agreed within 0.05 eV on a centre and 1 point on a share nine times in ten, but another choice of orbitals often changes a share by 10 to 60% of itself, and typically moves a centre by 0.1 eV, or by 0.3 for an early metal's d and 0.7 for a metal's p."}, "notes": ["Our DFT code projects the states on free atoms' orbitals, made orthogonal by Löwdin's method, and our own script averages over energy, so counts and shares are approximate.", "A shell's centre is the mean energy of the middle 80% of its filled states, over all its element's atoms, and its marks are the means around their 10% and 90% points. Its count includes its share of the bonds, so a formally empty shell has one too.", "Energies are from the Fermi level, and states are counted down to −12 eV, or −17 for Nb 4d, In 5s and In 5p. A shell may have gaps between its marks, so its centre is a mean and needn't be a level. Weight in a distant band can pull a mark far out, and the centre too.", "Densities of states are of both spins, and are converged to about 5%, except beside narrow peaks and in dips. Those at the Fermi level are averaged over about 0.1 eV, so beside a steep edge they take in its tail.", "The rest of the states lies in shells that aren't named, such as most elements' outer s, or in no orbital, as between the atoms. Most metals' empty p shells aren't projected on, so their neighbours' counts and shares take in part of that weight.", "These states are calculated without spin–orbit coupling, which would split In 5p."], "structure": {"cell": {"a": 3.062, "c": 17.421}, "sites": [["Nb", "1a", 0, 0, 0], ["Rh", "1d", 0.5, 0.5, 0.5], ["Rh", "2h", 0.5, 0.5, 0.0983], ["Rh", "2h", 0.5, 0.5, 0.3017], ["In", "2g", 0, 0, 0.2021], ["In", "2g", 0, 0, 0.401]], "relaxed_in": "r²SCAN", "starting_structure": "a calculated one from the Alexandria database"}, "values": {"filled_shells": {"Nb 4d": {"electrons_per_atom": 4.0, "centre_eV": -2.81, "lower_mark_eV": -4.7, "upper_mark_eV": -0.2}, "Rh 4d": {"electrons_per_atom": 8.4, "centre_eV": -2.6, "lower_mark_eV": -4.5, "upper_mark_eV": -1.1}, "In 5s": {"electrons_per_atom": 1.0, "centre_eV": -6.93, "lower_mark_eV": -9.3, "upper_mark_eV": -3.8}, "In 5p": {"electrons_per_atom": 2.0, "centre_eV": -4.14, "lower_mark_eV": -7.8, "upper_mark_eV": -1.3}}, "states_at_the_fermi_level_per_eV_per_atom": 0.55, "mean_states_per_eV_per_atom_in_ranges_from_the_fermi_level": {"−1.5 to 0 eV": 0.7, "−0.3 to 0 eV": 0.52, "0 to 0.3 eV": 0.5, "0 to 1.5 eV": 0.54}, "shares_at_the_fermi_level_percent": {"Rh 4d": 49, "Nb 4d": 33, "In 5p": 11, "In 5s": 2, "the rest": 5}, "states_at_the_fermi_level_per_eV_per_atom_of_its_element": {"Nb 4d": 1.8, "Rh 4d": 0.54, "In 5s": 0.025, "In 5p": 0.15}}, "ground_state": {"method": "r²SCAN", "program": "our DFT code", "energy_above_hull_meV_per_atom": 39, "magnetic_order": "none"}, "notes_on_the_results": {"notes": ["Within 1.5 eV of the Fermi level the density of states, per eV and atom and averaged over about 0.1 eV, is highest (1.65) at −1.45 eV. Within 1.5 eV of the Fermi level it is lowest (0.41) at −0.40 eV."]}, "run_times": {"this_property": ["Our DFT code, r²SCAN single point with density of states (10 atoms, 432 k-points, 1,764-point k-mesh for the density of states): 19 s on 16 vCPUs (AMD EPYC)."]}}